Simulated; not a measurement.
{"formula": "Ni3Pt12Al", "space_group": "P4/mmm", "property": "magnetic ground state among collinear orders", "method": {"name": "r²SCAN", "program": "dft", "known_error": "On metals of V to Ni other than oxides and halides in our tests, it told rightly whether a magnet has a net moment or is an antiferromagnet in 82 of 96, made strong magnets' net moments 14% too large on average, and gave moments to 13 of 22 that have no magnetic order. Its competing phases and elements may have used any of our builds. Put on one zero, their energies agreed within 0.13 meV per atom in nine of ten, but about one magnetic run in fifty ended in another state."}, "notes": ["The moments are spins alone, and a site's is that within a sphere whose radius is about 0.4 of its atom's shortest bond.", "A label such as Ni1 counts that element's sites, in the structure's order.", "The values with spin–orbit coupling rest on a further run, with no atom moved and the spins started along c. All the others leave it out.", "Plain r²SCAN's moments in the antiferromagnetic metals that we tested were about right where the measured ones are large, but 1 to 2 μB too high where those are about 2 μB or less. Plain r²SCAN also gives moments, small or large, to many metals that have no magnetic order."], "caution": "Some of these results are doubtful; see the notes after them.", "structure": {"cell": {"a": 3.864, "c": 15.425}, "sites": [["Ni", "1a", 0, 0, 0], ["Ni", "2g", 0, 0, 0.2475], ["Pt", "1c", 0.5, 0.5, 0], ["Pt", "1d", 0.5, 0.5, 0.5], ["Pt", "2h", 0.5, 0.5, 0.2491], ["Pt", "4i", 0, 0.5, 0.1242], ["Pt", "4i", 0, 0.5, 0.3739], ["Al", "1b", 0, 0, 0.5]], "relaxed_in": "r²SCAN", "starting_structure": "a calculated one from the Alexandria database"}, "values": {"magnetic_order": "antiferromagnetic", "kind_of_order_is_decided_in_this_method": true, "net_moment_μB_per_formula_unit": 0.0, "site_moments_μB": {"Ni1": [1.04, -1.04], "Ni2": [1.06, -1.06]}, "with_spin_orbit": {"sizes_of_spin_moments_μB": {"Ni": 1.01}}, "without_it_on_the_same_k_points": {"sizes_of_spin_moments_μB": {"Ni": 1.05}}, "list_of_orders": [{"order": "the ground state's order (spins opposed in all of the Ni1–Ni2 pairs at 3.81 Å, all of the Ni1–Ni1 pairs at 3.86 Å and all of the Ni2–Ni2 pairs at 7.83 Å)", "energy_meV_per_magnetic_atom": -6.9}, {"order": "spins opposed in all of the Ni1–Ni2 pairs at 3.81 Å, all of the Ni1–Ni1 pairs at 3.86 Å and none of the Ni2–Ni2 pairs at 7.83 Å", "energy_meV_per_magnetic_atom": -3.0}, {"order": "spins opposed in none of the Ni1–Ni2 pairs at 3.81 Å, none of the Ni1–Ni1 pairs at 3.86 Å and all of the Ni2–Ni2 pairs at 7.83 Å", "energy_meV_per_magnetic_atom": -1.4}, {"order": "parallel spins", "energy_meV_per_magnetic_atom": 0}]}, "ground_state": {"method": "r²SCAN", "program": "dft", "energy_above_hull_meV_per_atom": 22}, "notes_on_the_results": {"notes": ["By their coarse meshes of k-points, the list's energies can be several meV off.", "Spins are opposed in all of the Ni1–Ni2 pairs at 3.82 Å and in all of the Ni1–Ni1 pairs at 3.86 Å.", "This is the lowest state found from 15 collinear starts. The list's distances and energies, per Ni, are from rougher runs with fewer k-points, on the structure relaxed from parallel spins. With the two compared states relaxed and with the full k-points, this state lies 21 meV per Ni below parallel spins. The list leaves out further states, from +8.1 up."]}}